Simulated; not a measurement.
{"material": "amorphous SiO₂/largely crystalline HfO₂ with an oxide layer of 75% Ra and 25% Dy", "family": "dipole layers between amorphous silica and largely crystalline hafnia", "design": {"dopant": "Ra", "codopant": "Dy", "share": 25}, "added_cations_1e14_per_cm2": {"Dy": 1.81, "Ra": 5.44}, "method": "Learned potentials made this structure. NEP89 quenched the two films, and PET-MAD relaxed them, and then, with every mass set to 25 u, melted the middle of the stack at 5000 K, held it at 3200 K for 4.5 ps, cooled it to 1400 K in 9 ps and then to 100 K, and relaxed it. r²SCAN in our DFT code at 500 eV (PAW, Γ point, dipole correction) then relaxed it for up to 12 steps, towards 0.12 eV/Å. Atoms tagged 0 stayed where the potentials put them, and those tagged 2 moved as one body. The undoped stacks' and crystalline oxides' values were calculated beforehand in our DFT code, with the same PAW files. A threshold shift is the vacuum step of a blank, which is the same stack with a layer of HfO₂, less this stack's. The learned potential is poor for open 4f shells, so it melted Y in place of Dy, and only the DFT relaxation tells the two apart. There Dy is trivalent, with its 4f electrons held in the core, so their levels are left out of the gap.", "check_against_measurements": "This method missed its check: for six elements, differences between mean shifts were 0.32 V off, where 0.25 was allowed and predicting no change gives 0.44. That supports a large change's direction, and not its size. The other quantities are unchecked. Measured with Dy alone, in other stacks: about −0.25 V from a 1 nm cap, of which an unknown share reached the interface (Van Elshocht et al., Journal of Vacuum Science and Technology B 27, 209, 2009). No measured shift was compared for Ra.", "limits": "There is no silicon channel, gate metal or fixed charge, and the layer was put at the interface by hand. The potentials have no explicit long-range electrostatics. PET-MAD's energies favour large dipoles more than r²SCAN's do, so it probably exaggerates differences between layers. The slab's free faces can set its gap. The melt's height is fixed by an assumed volume for each oxide, which the added thickness mostly repeats.", "note": "This is one small glass. Its step scatters from glass to glass by 0.6 to 1.2 V, depending on the layer, so only the mean of many is a prediction. A state's shares are as our DFT code divides it among the atoms, and another division would give other shares.", "caution": "Some of these results are doubtful; see the notes after them.", "zero_of_the_shifts": "The blank only adds HfO₂ to HfO₂, which should shift nothing, yet its vacuum step lies 0.26 ± 0.05 V from that of the stack with no layer, for an unknown cause. So the zero of these shifts is unsure by about that much, and those from the blank were mostly more negative than the measured ones.", "threshold_shift_of_all_cells_V": {"mean": -1.025, "standard_error": 0.08, "cells": 124, "mean_from_the_stack_with_no_layer": -0.768}, "r2SCAN": {"vacuum_step_hafnia_less_silica_eV": -1.239, "slab_gap_eV": 3.207, "highest_filled_state_shares": {"Si": 0.04, "O": 0.93, "Hf": 0.0, "Ra": 0.02, "Dy": 0.0}, "lowest_empty_state_shares": {"Si": 0.0, "O": 0.49, "Hf": 0.26, "Ra": 0.24, "Dy": 0.0}, "threshold_shift_V": -0.289, "largest_force_left_eV_per_angstrom": 0.148, "dopants": {"Dy": {"effective_coordination_number": 5.74, "oxygen_bond_angstrom": 2.253, "share_of_its_oxygens_on_Si": 0.5, "share_of_its_oxygens_on_Hf": 0.4}, "Ra": {"effective_coordination_number": 5.18, "oxygen_bond_angstrom": 2.76, "share_of_its_oxygens_on_Si": 0.42, "share_of_its_oxygens_on_Hf": 0.58}}, "Si_O_Si_bridges": 42, "oxygens_on_one_Si": 12, "O_O_bonds": 0}, "structure_from_the_learned_potentials": {"cell_angstrom": [10.5, 10.5, 30.0], "elements": "Si O O O O O O O O O Si O Si O O Si Si Si O O O O Si O O O O O Si O O Si O O O Si Si O O O O O O O O Si O Si O O Si Si Si O Si Si Si Si O O Si O O Si O O O Si O O Si O O O Hf Hf Hf O O Hf Hf O O O O Hf O O O Hf O O Hf O O O Hf O O Hf Hf Hf O Hf O O O O Hf O Hf O O O Hf Hf O O O O Hf O Hf O Hf O O O O Hf O O O O O O O Hf O O O O Hf Hf O O Ra Dy O Ra O Dy Ra Ra Ra O O Ra O O O", "tags": "10111111100010110000100100100100111111000100100010111111100011001100011121121111111122221112121212122121122122222111212221212212122211211121122211111111111111111", "positions_angstrom": [[9.15, 4.971, 15.837], [1.604, 3.578, 8.683], [8.996, 1.58, 9.76], [2.446, 4.252, 11.214], [9.58, 4.85, 14.176], [8.083, 9.685, 9.859], [7.564, 8.358, 11.953], [5.919, 4.783, 10.287], [5.479, 9.131, 10.449], [5.848, 6.997, 9.046], [1.526, 3.075, 7.15], [8.261, 9.441, 5.419], [10.217, 1.38, 10.814], [1.726, 1.472, 7.085], [9.809, 6.446, 11.967], [10.03, 6.666, 10.338], [8.939, 3.014, 6.065], [4.393, 4.19, 7.092], [9.164, 0.213, 7.542], [5.529, 4.785, 6.034], [4.401, 0.956, 10.643], [5.599, 0.946, 6.248], [9.341, 0.075, 5.925], [5.596, 10.141, 14.856], [7.541, 5.536, 7.604], [2.897, 3.779, 6.487], [6.235, 2.766, 11.826], [0.413, 10.182, 5.663], [8.28, 0.438, 8.863], [4.702, 1.815, 15.959], [4.138, 5.215, 8.325], [7.196, 8.347, 6.051], [0.382, 2.856, 10.926], [8.354, 7.05, 14.061], [0.648, 0.181, 10.162], [4.484, 0.743, 14.74], [1.315, 9.341, 9.532], [7.642, 4.901, 12.392], [1.435, 9.415, 7.903], [3.192, 10.084, 6.015], [8.231, 4.339, 5.362], [4.563, 1.517, 13.266], [5.116, 2.912, 7.788], [6.744, 0.899, 8.578], [8.567, 6.776, 9.658], [7.1, 5.345, 6.044], [7.702, 2.66, 7.089], [7.386, 6.855, 8.547], [2.834, 9.319, 10.136], [7.171, 6.848, 5.364], [1.271, 4.051, 10.184], [4.874, 5.846, 9.625], [5.386, 1.376, 11.864], [9.83, 0.945, 12.308], [4.28, 10.008, 9.836], [8.773, 5.856, 13.117], [6.965, 9.455, 11.011], [1.708, 10.411, 6.646], [7.702, 8.119, 7.581], [9.097, 1.572, 5.274], [6.204, 4.39, 11.815], [3.977, 6.492, 10.82], [4.488, 10.1, 8.244], [6.295, 1.896, 7.386], [0.438, 8.041, 10.085], [2.745, 6.068, 13.428], [5.653, 8.899, 6.069], [4.717, 10.113, 6.634], [10.487, 3.394, 6.576], [0.33, 5.367, 9.878], [4.021, 6.288, 12.447], [4.99, 4.944, 12.731], [4.682, 5.926, 24.726], [6.215, 7.817, 18.555], [2.953, 4.829, 18.024], [6.121, 9.429, 23.2], [0.604, 4.17, 20.424], [3.602, 1.608, 20.167], [6.62, 0.298, 11.962], [0.59, 2.511, 17.363], [1.879, 0.545, 20.126], [0.31, 8.845, 16.113], [4.712, 3.553, 18.838], [6.195, 5.777, 21.136], [2.24, 5.928, 24.675], [0.871, 2.428, 23.194], [9.933, 9.427, 24.726], [5.006, 0.678, 22.908], [2.067, 5.635, 16.326], [7.247, 4.269, 20.484], [0.796, 9.544, 21.016], [10.255, 7.678, 22.912], [6.419, 6.086, 17.248], [5.007, 7.676, 22.913], [4.598, 5.455, 16.972], [10.256, 4.178, 22.91], [4.27, 1.752, 17.912], [2.24, 2.428, 24.668], [6.381, 9.433, 20.967], [8.787, 4.176, 24.303], [6.124, 2.427, 23.204], [4.121, 3.367, 20.797], [9.933, 5.927, 24.726], [1.71, 7.754, 20.297], [0.327, 1.149, 18.836], [5.006, 4.176, 22.912], [2.282, 0.675, 22.712], [0.679, 6.09, 21.062], [0.872, 5.928, 23.2], [2.241, 9.431, 24.673], [3.534, 4.175, 24.3], [7.492, 2.43, 24.682], [7.534, 4.173, 22.719], [0.533, 1.121, 15.948], [1.871, 10.141, 16.327], [1.01, 7.185, 17.143], [7.534, 0.683, 22.719], [2.719, 0.368, 18.035], [7.533, 7.677, 22.718], [4.682, 9.426, 24.724], [3.534, 0.676, 24.298], [8.365, 9.905, 14.586], [6.121, 5.926, 23.202], [2.725, 4.524, 20.101], [3.536, 7.676, 24.301], [7.491, 9.431, 24.673], [3.217, 9.184, 20.086], [2.284, 4.179, 22.714], [2.455, 6.731, 18.719], [8.786, 7.677, 24.302], [9.935, 2.426, 24.723], [10.255, 0.677, 22.908], [4.751, 7.503, 13.244], [5.644, 0.35, 18.428], [4.682, 2.425, 24.726], [6.119, 2.679, 21.004], [9.768, 6.257, 16.606], [5.184, 9.238, 19.48], [7.492, 5.928, 24.675], [9.138, 3.636, 20.384], [2.72, 8.289, 16.441], [2.284, 7.677, 22.718], [0.871, 9.428, 23.198], [8.787, 0.677, 24.303], [0.755, 4.29, 18.489], [1.053, 2.292, 21.071], [8.345, 9.354, 16.863], [6.635, 8.461, 13.92], [7.545, 4.964, 15.992], [8.357, 7.421, 20.31], [0.279, 8.032, 18.895], [3.856, 6.871, 15.334], [8.206, 1.913, 14.073], [10.344, 8.968, 13.225], [8.636, 0.946, 20.478], [2.571, 2.929, 17.259], [7.466, 5.294, 18.817], [1.917, 3.587, 13.591], [9.712, 3.506, 16.299], [6.072, 7.444, 15.837], [2.944, 0.198, 14.772]]}, "structure_after_r2SCAN": {"cell_angstrom": [10.5, 10.5, 30.0], "elements": "Si O O O O O O O O O Si O Si O O Si Si Si O O O O Si O O O O O Si O O Si O O O Si Si O O O O O O O O Si O Si O O Si Si Si O Si Si Si Si O O Si O O Si O O O Si O O Si O O O Hf Hf Hf O O Hf Hf O O O O Hf O O O Hf O O Hf O O O Hf O O Hf Hf Hf O Hf O O O O Hf O Hf O O O Hf Hf O O O O Hf O Hf O Hf O O O O Hf O O O O O O O Hf O O O O Hf Hf O O Ra Dy O Ra O Dy Ra Ra Ra O O Ra O O O", "tags": "10111111100010110000100100100100111111000100100010111111100011001100011121121111111122221112121212122121122122222111212221212212122211211121122211111111111111111", "positions_angstrom": [[9.207, 4.609, 15.686], [1.604, 3.578, 8.683], [9.0, 1.58, 9.752], [2.463, 4.275, 11.163], [9.623, 4.627, 14.032], [8.064, 9.675, 9.843], [7.56, 8.347, 11.945], [5.908, 4.75, 10.277], [5.459, 9.106, 10.448], [5.848, 6.997, 9.046], [1.526, 3.075, 7.15], [8.261, 9.441, 5.419], [10.213, 1.386, 10.821], [1.726, 1.472, 7.085], [9.822, 6.375, 11.93], [10.031, 6.651, 10.317], [8.939, 3.014, 6.065], [4.393, 4.19, 7.092], [9.164, 0.213, 7.542], [5.529, 4.785, 6.034], [4.364, 0.942, 10.601], [5.599, 0.946, 6.248], [9.341, 0.075, 5.925], [5.87, 10.169, 14.627], [7.541, 5.536, 7.604], [2.897, 3.779, 6.487], [6.126, 2.736, 11.886], [0.413, 10.182, 5.663], [8.28, 0.438, 8.863], [4.348, 1.25, 15.975], [4.138, 5.215, 8.325], [7.196, 8.347, 6.051], [0.394, 2.86, 10.911], [8.435, 6.89, 14.064], [0.65, 0.188, 10.158], [4.46, 0.374, 14.594], [1.299, 9.343, 9.531], [7.632, 4.848, 12.342], [1.435, 9.415, 7.903], [3.192, 10.084, 6.015], [8.231, 4.339, 5.362], [4.43, 1.343, 13.233], [5.116, 2.912, 7.788], [6.744, 0.899, 8.578], [8.566, 6.769, 9.649], [7.1, 5.345, 6.044], [7.702, 2.66, 7.089], [7.386, 6.855, 8.547], [2.82, 9.292, 10.122], [7.171, 6.848, 5.364], [1.268, 4.063, 10.17], [4.88, 5.834, 9.624], [5.321, 1.328, 11.853], [9.832, 0.956, 12.306], [4.265, 9.98, 9.83], [8.813, 5.727, 13.071], [6.947, 9.441, 11.005], [1.708, 10.411, 6.646], [7.702, 8.119, 7.581], [9.097, 1.572, 5.274], [6.18, 4.351, 11.81], [3.979, 6.484, 10.806], [4.488, 10.1, 8.244], [6.295, 1.896, 7.386], [0.42, 8.043, 10.082], [2.73, 6.007, 13.396], [5.653, 8.899, 6.069], [4.717, 10.113, 6.634], [10.487, 3.394, 6.576], [0.336, 5.373, 9.817], [4.006, 6.259, 12.429], [4.981, 4.924, 12.73], [4.508, 5.355, 24.612], [6.215, 7.36, 18.448], [2.985, 4.43, 17.947], [5.947, 8.858, 23.086], [0.404, 3.631, 20.272], [3.395, 1.206, 20.089], [6.606, 0.314, 11.89], [0.59, 2.078, 17.218], [1.723, 0.039, 19.994], [0.491, 8.474, 15.998], [4.778, 3.131, 18.872], [5.963, 5.152, 21.012], [2.066, 5.357, 24.561], [0.697, 1.857, 23.08], [9.759, 8.856, 24.612], [4.832, 0.108, 22.794], [2.119, 5.224, 16.248], [7.002, 3.698, 20.25], [0.636, 9.018, 20.907], [10.081, 7.107, 22.798], [6.444, 5.682, 17.104], [4.833, 7.106, 22.799], [4.637, 5.029, 16.895], [10.082, 3.608, 22.796], [4.183, 1.289, 17.968], [2.066, 1.857, 24.554], [6.195, 8.866, 20.882], [8.613, 3.605, 24.189], [5.95, 1.856, 23.091], [3.987, 2.939, 20.767], [9.759, 5.356, 24.612], [1.594, 7.241, 20.234], [0.195, 0.677, 18.631], [4.832, 3.605, 22.798], [2.108, 0.104, 22.599], [0.52, 5.542, 20.95], [0.698, 5.357, 23.086], [2.067, 8.86, 24.559], [3.36, 3.604, 24.186], [7.318, 1.859, 24.568], [7.36, 3.602, 22.605], [0.887, 0.82, 15.723], [2.047, 9.726, 16.171], [1.074, 6.79, 17.06], [7.36, 0.112, 22.605], [2.652, -0.098, 18.002], [7.359, 7.106, 22.604], [4.508, 8.856, 24.61], [3.36, 0.105, 24.184], [8.47, 9.671, 14.646], [5.947, 5.355, 23.088], [2.584, 4.0, 19.98], [3.362, 7.105, 24.188], [7.317, 8.86, 24.559], [3.09, 8.682, 20.009], [2.11, 3.608, 22.6], [2.418, 6.255, 18.694], [8.612, 7.106, 24.188], [9.761, 1.855, 24.609], [10.081, 0.106, 22.794], [4.761, 7.442, 13.245], [5.568, -0.11, 18.438], [4.508, 1.854, 24.613], [5.961, 2.086, 20.942], [9.818, 5.878, 16.488], [5.071, 8.708, 19.353], [7.318, 5.358, 24.561], [8.924, 3.138, 20.262], [2.866, 7.876, 16.571], [2.11, 7.106, 22.604], [0.697, 8.857, 23.084], [8.613, 0.106, 24.189], [0.584, 3.83, 18.374], [0.818, 1.735, 20.945], [8.524, 8.818, 16.843], [6.713, 8.282, 13.937], [7.596, 4.58, 15.83], [8.28, 6.902, 20.227], [0.212, 7.53, 18.779], [3.913, 6.562, 15.279], [8.027, 1.632, 14.094], [10.374, 8.925, 13.15], [8.481, 0.416, 20.36], [2.55, 2.532, 17.378], [7.39, 4.824, 18.677], [1.818, 3.473, 13.488], [9.77, 3.115, 16.071], [6.074, 7.111, 15.757], [3.144, -0.589, 14.523]]}, "notes_on_the_results": {"known_limit": "Where our DFT code holds a lanthanide's 4f shell in the core, it uses pslibrary's PAW files with an added f projector. That projector was set by agreement with VASP, so a repeat in VASP isn't wholly independent. "}, "run_times": ["melt and quench of 2 cells with the learned potential PET-MAD, 64 runs (161 atoms): 2,037 to 5,938 s each on 4 vCPUs (AMD EPYC, Intel Xeon).", "r²SCAN relaxation in our DFT code, 127 runs (161 atoms): 320 to 2,757 s each on 16 vCPUs (AMD EPYC, Intel Xeon).", "HSE06 single point in our DFT code, 4 runs (161 atoms): 553 to 1,303 s each on 16 vCPUs (AMD EPYC, Intel Xeon)."]}